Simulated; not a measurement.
{"formula": "HoMn6Ge6", "space_group": "P6/mmm", "property": "Bader charges", "method": {"name": "r²SCAN, with Bader's analysis of the density", "program": "our DFT code", "known_error": "In our tests on ten compounds of lanthanides with 4f in the core, our DFT code's charge on the lanthanide was 0.03 to 0.08 e higher than VASP's, and no other element's differed by more."}, "notes": ["Sites are numbered by element in the order of the structure's list, and are given only where an element's atoms differ by 0.05 e or more.", "A Bader charge is not an oxidation state: in a salt it's usually smaller, and in an alloy it also counts how the atoms share the space.", "Our own script averages the atoms' charges, and gives any maximum of the density on a bond between two like atoms of a non-metal or metalloid to those atoms.", "Electrons between the atoms, as in an electride, count as an atom's unless the density has a maximum there.", "The remaining notes are on the crystal's structure and ground state.", "Ho is calculated as trivalent, with its 4f electrons held in the core, so their moment and levels are left out. Its PAW file is pslibrary's, regenerated with an added f projector that was set by agreement with VASP.", "r²SCAN can give a metal moments that are too large, or that the real one lacks, and can choose the wrong order."], "values": {"mean_charges_e": {"Ho": 1.53, "Mn": 0.26, "Ge": -0.52}, "charges_of_unlike_sites_e": {"Ge1": -0.81, "Ge2": -0.29, "Ge3": -0.44}, "mean_basin_volumes_Å3": {"Ho": 14.7, "Mn": 11.7, "Ge": 17.2}}, "structure": {"cell": {"a": 5.173, "c": 8.132}, "sites": [["Ho", "1a", 0, 0, 0], ["Mn", "6i", 0.5, 0, 0.2513], ["Ge", "2c", "1/3", "2/3", 0], ["Ge", "2d", "1/3", "2/3", 0.5], ["Ge", "2e", 0, 0, 0.344]], "relaxed_in": "r²SCAN", "starting_structure": "a calculated one from the Materials Project"}, "ground_state": {"method": "r²SCAN", "program": "our DFT code", "energy_above_hull_meV_per_atom": 23, "magnetic_order_without_4f_moments": "antiferromagnetic"}, "run_times": {"this_property": ["Our DFT code, r²SCAN single point with Bader charges (26 atoms, 300 k-points, spin-polarised): 44 s on 16 vCPUs (AMD EPYC)."]}}